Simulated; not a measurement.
{"formula": "La2MoN4", "space_group": "P2_1/c", "property": "surface energy and band edges", "of": {"face": "(0 0 1)", "termination": "LaN, with N at 0.66 Å beneath it as cut"}, "method": {"name": "r²SCAN on a slab, with HSE06 for the band edges that are marked so", "program": "dft", "known_error": "In our tests on ten faces, ionisation energies were on average 0.4 eV off in HSE06 and 0.8 in r²SCAN, and up to 1.1 and 1.7 too low (MgO), and seven faces' affinities 0.3 and 0.4 eV off on average, and up to 0.9 and 1.2; the surface energy is untested."}, "notes": ["The cut breaks 18.0 La–N (2.54 to 2.73 Å) bonds per nm², for the two new faces together.", "The slab is bare and stoichiometric. A learned potential (PET-OMat) chose its cut and starting positions, from which r²SCAN relaxed it, with its middle held. A reconstruction may have been missed.", "The remaining notes are on the crystal's structure and ground state.", "The gap in r²SCAN is typically 20 to 30% too narrow, by our tests."], "caution": "Some of these results are doubtful; see the notes after them.", "values": {"surface_energy_J_per_m2": 1.07, "ionisation_energy_eV": 3.54, "electron_affinity_eV": 1.35, "ionisation_energy_hse06_eV": 3.92, "electron_affinity_hse06_eV": 1.13, "gap_at_face_eV": 2.19, "tensile_surface_stress_averaged_over_directions_N_per_m": 0.5, "outer_atoms_move_out_from_slab_middle_A": {"La": -0.18, "N": -0.53}}, "structure": {"cell": {"a": 5.995, "b": 7.397, "c": 11.405, "beta": 117.04}, "sites": [["La", "4e", 0.0249, 0.0055, 0.3011], ["La", "4e", 0.2977, 0.6591, 0.5682], ["Mo", "4e", 0.3506, 0.218, 0.585], ["N", "4e", 0.1309, 0.1671, 0.1362], ["N", "4e", 0.266, 0.5196, 0.0572], ["N", "4e", 0.2794, 0.1773, 0.9234], ["N", "4e", 0.3108, 0.7473, 0.7971]], "relaxed_in": "r²SCAN", "starting_structure": "a guess, made by putting other elements into another crystal's structure, and relaxing or resizing it with learned potentials", "slab": {"atoms": 84, "thickness_A": 30.5, "surface_cell": {"a": 5.99, "b": 7.4, "gamma": 90.0}}}, "ground_state": {"method": "r²SCAN", "program": "dft", "energy_above_hull_meV_per_atom": 0, "magnetic_order": "none"}, "notes_on_the_results": {"notes": ["The surface stress isn't converged with thickness: a thinner slab gives 0.7 N/m."]}, "run_times": {"this_property": ["The learned potential PET-OMat, first guess at the structure, which DFT may not use (28 atoms): 11 s on 4 vCPUs (Intel Xeon).", "The learned potential PET-OMat, screening and relaxations of candidate slabs, 3 runs (at most 128 atoms): from 2.3 min (1 face) to 13 min (14 faces) on 16 vCPUs, summing to 19 min.", "r²SCAN relaxation in a fixed cell, 6 runs (cell with vacuum): from 47 s (56 atoms, 6 k-points, 6 steps) to 1.9 min (84 atoms, 9 k-points, 9 steps) on 16 vCPUs (Intel Xeon), summing to 6.6 min.", "r²SCAN single point, 9 runs (cell with vacuum): from 23 s (56 atoms, 6 k-points) to 66 s (84 atoms, 8 k-points) on 16 vCPUs (Intel Xeon), summing to 5.9 min.", "r²SCAN single point, 3 runs (28 atoms): from 52 s (36 k-points) to 80 s (40 k-points) on 4 vCPUs (Intel Xeon), summing to 3.3 min.", "r²SCAN single point with band energies, 3 runs (84 atoms, bands at 22 k-points, cell with vacuum): from 2.2 min (8 k-points) to 3.0 min (12 k-points) on 16 vCPUs (Intel Xeon), summing to 7.5 min.", "r²SCAN single point with band energies, 2 runs (28 atoms, bands at 1 k-point): 38 s (16 k-points) and 47 s (24 k-points) on 4 vCPUs (Intel Xeon).", "HSE06 single point with band energies (28 atoms, 24 k-points, bands at 1 k-point): 52 s on 16 vCPUs (Intel Xeon).", "HSE06 single point, 3 runs (56 atoms, cell with vacuum): from 92 s (3 k-points) to 3.8 min (6 k-points) on 16 vCPUs (Intel Xeon), summing to 8.0 min.", "Together these used 13 vCPU-hours.", "These runs were for 3 cuts of its faces together."]}}